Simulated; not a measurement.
{"formula": "Fe3Ni2Rh2", "space_group": "C2/m", "property": "magnetic ground state among collinear orders", "method": {"name": "r²SCAN", "program": "dft", "known_error": "On metals of V to Ni other than oxides and halides in our tests, it told rightly whether a magnet has a net moment or is an antiferromagnet in 82 of 96, made strong magnets' net moments 14% too large on average, and gave moments to 13 of 22 that have no magnetic order. Its competing phases and elements may have used any of our builds. Put on one zero, their energies agreed within 0.13 meV per atom in nine of ten, but about one magnetic run in fifty ended in another state."}, "notes": ["The moments are spins alone, and a site's is that within a sphere whose radius is about 0.4 of its atom's shortest bond.", "A label such as Fe1 counts that element's sites, in the structure's order.", "Moments that are too large can reverse the polarisation's sign, as they do in iron.", "r²SCAN puts the magnetic metals Cr, Fe and Co too low in energy beside many of their compounds, so one that has been made can seem unstable, most of all where that element is among its competing phases.", "In our tests r²SCAN made most magnetic metals' net moments too large, a few by over half. A weak moment can be several times too large, and even a large one may not be real."], "caution": "Some of these results are doubtful; see the notes after them.", "structure": {"cell": {"a": 8.105, "b": 3.659, "c": 5.94, "beta": 100.57}, "sites": [["Fe", "2a", 0, 0, 0], ["Fe", "4i", 0.2934, 0, 0.8458], ["Ni", "4i", 0.1386, 0, 0.4307], ["Rh", "4i", 0.4172, 0, 0.284]], "relaxed_in": "r²SCAN", "starting_structure": "a calculated one from the Alexandria database"}, "values": {"magnetic_order": "ferromagnetic", "kind_of_order_is_decided_in_this_method": true, "net_moment_μB_per_formula_unit": 12.26, "magnetisation_T": 1.65, "site_moments_μB": {"Fe1": 3.06, "Fe2": 3.15, "Ni": 0.87, "Rh": 0.84}, "spin_polarisation_at_fermi_level_percent": -66, "list_of_orders": [{"order": "parallel spins", "energy_meV_per_magnetic_atom": 0}, {"order": "spins opposed in none of the Fe1–Fe2 pairs at 2.54 Å, none at 2.70 Å and 1/3 of the Fe2–Fe2 pairs at 4.44 Å", "energy_meV_per_magnetic_atom": 54}, {"order": "spins opposed in none of the Fe1–Fe2 pairs at 2.54 Å, all at 2.70 Å and 2/3 of the Fe2–Fe2 pairs at 4.44 Å", "energy_meV_per_magnetic_atom": 84}, {"order": "spins opposed in all of the Fe1–Fe2 pairs at 2.54 Å, none at 2.70 Å and 2/3 of the Fe2–Fe2 pairs at 4.44 Å", "energy_meV_per_magnetic_atom": 136}]}, "ground_state": {"method": "r²SCAN", "program": "dft", "energy_above_hull_meV_per_atom": 124}, "notes_on_the_results": {"notes": ["By their coarse meshes of k-points, the list's energies can be several meV off.", "The polarisation is averaged over about 0.1 eV, and is negative since it favours the minority spin.", "This is the lowest state found from 16 collinear starts. The list's distances and energies, per Fe or Ni atom, are from rougher runs with fewer k-points, on the structure relaxed from parallel spins. With the two compared states relaxed and with the full k-points, the best other state lies 50 meV per Fe or Ni atom higher. The list leaves out further states, from +91 up.", "The ground state leaves out spin–orbit coupling, which is strong on Rh, and can change or remove the moments, and with them the order and any gap."]}}